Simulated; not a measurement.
{"formula": "KCeHg2Br8", "space_group": "P-1", "property": "relaxed structure and formation energy", "method": {"name": "r²SCAN+rVV10", "program": "dft", "known_error": "On layered crystals in our tests, it missed measured formation enthalpies by 0.08 eV per atom and volumes by 1.9% on average. Its competing phases and elements may have used any of our builds. Put on one zero, their energies agreed within 0.13 meV per atom in nine of ten, but about one magnetic run in fifty ended in another state."}, "notes": ["The values with spin–orbit coupling rest on a further run, with no atom moved and the spins started along c. All the others leave it out.", "The hull is built from a list of measured and predicted phases of these elements, in the same method. Most of those were relaxed by a learned potential and then loosely by DFT, which in a few left the potential's cell as it was.", "A label such as Br1 counts that element's sites, in the structure's order.", "The formation energy is relative to bcc K, fcc Ce, solid Hg and solid Br₂.", "Our list of phases has no other structure of this formula, so none was compared.", "r²SCAN leaves the 4f electron of trivalent Ce at the Fermi level, which can make an insulator a metal. A partly filled 4f shell has several states in r²SCAN, and a calculation can end in one that is up to 0.1 eV per atom above the lowest.", "Beside the open 4f shell of trivalent Ce, Eu or Yb, the gap in r²SCAN+rVV10 usually opens at the 4f levels, and was 4 to 8 times too narrow in our tests on five oxides.", "r²SCAN+rVV10 can choose the wrong magnetic order, or give one to a crystal that really has none.", "The moment on Ce is the spin alone, without the orbital moment, which opposes the spin and is usually larger."], "caution": "Some of these results are doubtful; see the notes after them.", "values": {"formation_energy_eV_per_atom": -1.267, "energy_above_hull_meV_per_atom": 77, "cohesive_energy_eV_per_atom": 2.82, "band_gap_eV": 0.75, "gap_is_direct": true, "least_direct_gap_eV": 0.75, "density_g_per_cm3": 4.9, "volume_Å3_per_atom": 34.46, "magnetic_order": "ferromagnetic", "kind_of_order_is_decided_in_this_method": false, "net_moment_μB_per_formula_unit": 1.0, "formation_energy_with_spin_orbit_eV_per_atom": -1.262, "band_gap_with_spin_orbit_eV": 0.71, "dimensions_of_bonding": 2, "is_polar": false, "nearest_neighbours_Å": {"Hg–Br": 2.51, "Ce–Br": 2.88, "K–Br": 3.24}, "neighbours": {"K": "6 Br (2 at 3.24, 2 at 3.27 and 2 at 3.42 Å) [KBr₆ octahedron, angles 71 to 109°]", "Ce": "6 Br (2 at 2.88, 2 at 2.94 and 2 at 2.95 Å) [CeBr₆ octahedron, angles 84 to 96°]", "Hg": "5 Br (2 at 2.51 to 2.55 and 3 at 2.90 to 3.16 Å, the nearest two 163° apart)", "Br1 and Br2": "1 Hg at 2.90 to 3.07 Å, 1 Ce at 2.88 to 2.94 Å and 1 K at 3.27 to 3.42 Å", "Br3": "1 Hg at 2.55 Å and 1 Ce at 2.95 Å", "Br4": "2 Hg at 2.51 and 3.16 Å and 1 K at 3.24 Å"}, "shortest_distances_of_other_pairs_Å": {"Ce–Hg": 3.86}, "lowest_mixture_of_other_formulas": [{"formula": "HgBr2", "space_group": "Cmc2_1", "share_of_atoms": 0.5, "formation_energy_eV_per_atom": -0.542, "structure_is_from": "the Materials Project"}, {"formula": "K2CeBr5", "space_group": "Pnma", "share_of_atoms": 0.333, "formation_energy_eV_per_atom": -2.126, "structure_is_from": "the Materials Project"}, {"formula": "CeBr3", "space_group": "P6_3/m", "share_of_atoms": 0.167, "formation_energy_eV_per_atom": -2.185, "structure_is_from": "the Materials Project"}], "energy_above_that_mixture_meV_per_atom": 77}, "structure": {"cell": {"a": 6.783, "b": 7.067, "c": 9.705, "alpha": 112.09, "beta": 91.5, "gamma": 104.48}, "sites": [["K", "1a", 0, 0, 0], ["Ce", "1b", 0, 0, 0.5], ["Hg", "2i", 0.4768, 0.2332, 0.8003], ["Br", "2i", 0.0888, 0.7267, 0.2092], ["Br", "2i", 0.1506, 0.7989, 0.6722], ["Br", "2i", 0.4228, 0.2774, 0.5538], ["Br", "2i", 0.4787, 0.2741, 0.0688]], "relaxed_in": "r²SCAN+rVV10", "before_relaxation": {"source": "a calculated one from the Alexandria database", "space_group": "P-1", "cell": {"a": 6.931, "b": 8.072, "c": 9.767, "alpha": 110.35, "beta": 91.5, "gamma": 97.03}, "sites": [["K", "1a", 0, 0, 0], ["Ce", "1b", 0, 0, 0.5], ["Hg", "2i", 0.433, 0.2621, 0.8022], ["Br", "2i", 0.1734, 0.8034, 0.2304], ["Br", "2i", 0.2253, 0.8736, 0.6842], ["Br", "2i", 0.3159, 0.3102, 0.566], ["Br", "2i", 0.402, 0.3011, 0.0707]]}}, "notes_on_the_results": {"notes": ["DFT reaches this structure both by itself and after a learned potential has taken the relaxation's first steps. No distortion of lower symmetry was looked for, except any that an order of spins or orbitals brings, so the crystal may be unstable against one.", "The lowest orders that were compared lie within 1 meV per magnetic atom of each other, so in this method the crystal would order only below about 10 K, if at all, unless other pairs of spins couple more strongly.", "The crystal's relaxation moved far from the starting structure.", "Through its 6 Br, Ce shares edges with 2 Hg, and corners with 2 Hg. Through its 5 Br, Hg shares edges with 1 Ce and 1 Hg, and a corner with 1 Ce. That count leaves out K.", "The strongest bonds, judged by their lengths, form layers, and the shortest contact between those is Hg–Br at 3.16 Å.", "The magnetic order is undecided, since the lowest states are too close to rank with confidence.", "The band gap is direct, at Γ. Both edges of the gap belong to the majority spin. The valence bands are as high at the zone-boundary point k = (0.5, 0, 0), to within 0.01 eV. Here k is in the reciprocal axes of the conventional cell."]}, "run_times": {"relaxation_and_ground_state": ["The learned potential PET-MAD, first guess at the structure, which DFT may not use (12 atoms): 14 s on 4 vCPUs (AMD EPYC).", "r²SCAN+rVV10 single point, 24 runs: from 9 s (12 atoms, 60 k-points, light settings) to 52 s (12 atoms, 128 k-points, spin-polarised) on 16 vCPUs, summing to 10 min.", "r²SCAN+rVV10 relaxation, 7 runs (spin-polarised): from 11 s (12 atoms, 24 k-points, 2 steps) to 83 s (12 atoms, 45 k-points, 13 steps) on 16 vCPUs, summing to 4.9 min.", "r²SCAN+rVV10 single point with band energies, 3 runs (12 atoms, spin-polarised): from 16 s (40 k-points, bands at 15 k-points) to 67 s (112 k-points, bands at 195 k-points) on 16 vCPUs (Intel Xeon), summing to 1.9 min.", "r²SCAN+rVV10+SOC single point with band energies (12 atoms, 40 k-points, bands at 15 k-points): 67 s on 16 vCPUs (Intel Xeon).", "Together these used 4.8 vCPU-hours."]}}